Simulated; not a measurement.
{"formula": "BaCo3(CO3)4", "space_group": "R3", "property": "orbital make-up of the electronic states", "method": {"name": "r²SCAN+U (U = 2.3 eV on Co), with Löwdin's projections of the states", "program": "our DFT code", "known_error": "In our tests on eleven compounds of Cr to Ni, VASP's U, which acts on other orbitals than our DFT code's, gave the d states 1 to 9 points more of the valence edge, in one made the lowest empty state another band's, and moved the d states' centre up by up to 0.4 eV and the anion's p down by up to 0.6 in the five where those were compared, while another choice of orbitals often changes a share by 10 to 60% of itself."}, "notes": ["Our DFT code projects the states on free atoms' orbitals, made orthogonal by Löwdin's method, and our own script averages over energy, so counts and shares are approximate.", "A shell's centre is the mean energy of the middle 80% of its filled states, over all its element's atoms, and its marks are the means around their 10% and 90% points. Its count includes its share of the bonds, so a formally empty shell has one too.", "What a shell has below the lowest energy that is counted, as in the 2s bands of N, O and F, is left out, so its count can be short.", "Energies are from the valence-band top, and states are counted down to −12 eV, or −17 for Ba 5p. A shell may have gaps between its marks, so its centre is a mean and needn't be a level. Weight in a distant band can pull a mark far out, and the centre too.", "The U lowers the filled states of the shell that it acts on and raises the empty ones, so these figures depend on its size.", "The shares of the highest filled and the lowest empty state are means over any states that are degenerate with them. Those within 0.3 eV can differ, since a flatter band nearby can outweigh that state.", "The rest of the states lies in shells that aren't named, such as most elements' outer s, or in no orbital, as between the atoms. Most metals' empty p shells aren't projected on, so their neighbours' counts and shares take in part of that weight.", "The empty d shell of Ba is projected on for the shares, and not for the counts.", "The d shell of Ba is wide enough to take in part of the neighbours' states, so its weight in the filled states can be too high.", "These states are calculated without spin–orbit coupling, which would split Ba 5p.", "The remaining notes are on the crystal's structure and ground state.", "In our tests on oxides, the gap in r²SCAN with a U missed measured ones by 0.5 eV on average, and was about as often too wide as too narrow.", "r²SCAN+U can choose the wrong magnetic order, or give one to a crystal that really has none.", "With a U, an order of the d orbitals can distort a crystal far more than it really does."], "caution": "The crystal's structure or ground state is in some doubt; see the notes after the results.", "values": {"filled_shells": {"Ba 5p": {"electrons_per_atom": 5.9, "centre_eV": -10.65, "lower_mark_eV": -10.9, "upper_mark_eV": -7.1}, "Co 3d": {"electrons_per_atom": 7.2, "centre_eV": -2.55, "lower_mark_eV": -5.2, "upper_mark_eV": -0.4}, "C 2p": {"electrons_per_atom": 1.4, "centre_eV": -6.63, "lower_mark_eV": -7.8, "upper_mark_eV": -4.8}, "O 2p": {"electrons_per_atom": 4.9, "centre_eV": -3.83, "lower_mark_eV": -8.2, "upper_mark_eV": -0.9}}, "shares_within_0.3_eV_of_the_valence_band_top_percent": {"O 2p": 57, "Co 3d": 41, "the rest": 1}, "shares_within_0.3_eV_of_the_conduction_band_bottom_percent": {"Co 3d": 94, "O 2p": 3, "C 2p": 2, "the rest": 1}, "shares_of_the_highest_filled_state_percent": {"O 2p": 74, "Co 3d": 25, "the rest": 1}, "shares_of_the_lowest_empty_state_percent": {"Co 3d": 92, "C 2p": 3, "O 2p": 2, "the rest": 2}}, "structure": {"cell": {"a": 9.68, "c": 8.149}, "sites": [["Ba", "3a", 0, 0, 0], ["Co", "9b", 0.0035, 0.5499, 0.0157], ["C", "3a", 0, 0, 0.5201], ["C", "9b", 0.1193, 0.3385, 0.8503], ["O", "9b", 0.0005, 0.8667, 0.5204], ["O", "9b", 0.0043, 0.5874, 0.5195], ["O", "9b", 0.0094, 0.2044, 0.2144], ["O", "9b", 0.1206, 0.4421, 0.4848]], "relaxed_in": "r²SCAN+U (U = 2.3 eV on Co)", "starting_structure": "a calculated one from the Alexandria database"}, "ground_state": {"method": "r²SCAN+U", "program": "our DFT code", "energy_above_hull_meV_per_atom": 58, "magnetic_order": "antiferromagnetic"}, "notes_on_the_results": {"notes": ["The highest energy at which Ba 5p holds most of the states is −10.59 eV, and the next band begins 0.65 eV above that.", "The remaining notes are on the crystal's structure and ground state.", "The crystal's relaxation began in space group R32 with 20 atoms in the primitive cell, and didn't keep that symmetry.", "The electrons with a U may settle in several states, and this is the lowest that a search found in this cell."]}, "run_times": {"this_property": ["Our DFT code, r²SCAN+U single point with density of states, 2 runs (40 atoms, 60 k-points, 480-point k-mesh for the density of states, spin-polarised): 6.4 to 7.2 min each on 16 vCPUs (AMD EPYC).", "Of these, the runs added for the analysis of the shells (methods run: r²SCAN+U) used 1.9 vCPU-hours.", "Of these, the runs added for the analysis of the band edges (methods run: r²SCAN+U) used 1.7 vCPU-hours.", "A calculation may also rest on runs that weren't added for it."]}}